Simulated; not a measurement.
{"step": "Ni(dmap)2* → Ni(CH3N(CH3)CH2C(CH3)O)(dmap)* + H*", "abbreviations": {"dmap": "1-dimethylamino-2-propoxide, C5H12NO"}, "face": "Ni(111)", "about": "Part of a network of reactions for the thermal atomic layer deposition of Ni on itself. The slab was cut from the crystal at rev-vdW-DF2's lattice (a = 3.497 Å), and is 6.1 Å thick, with its lowest 50% of atoms held. It's a magnet in rev-vdW-DF2, with up to 0.7 μB on an atom, and the learned potentials that proposed its structures take no spin. In rev-vdW-DF2's tests of this slab with Cl, CO and an adatom, a finer k-mesh than the energies' moved an energy of adsorption by up to 0.01 eV (0.8%), a wider cell (where the site was the same) by 0.007 eV (0.4%), and more held layers by 0.01 eV (0.6%), where the percentages are of those energies' mean size. r²SCAN+rVV10 makes the clean slab a stronger magnet than rev-vdW-DF2 does (0.81 μB an atom against 0.65), and can stand apart on it: counted from CH₄ and H₂, it puts a C atom 0.48 eV higher, against at most 0.13 on the pure metals without spin.", "method": "Plane-wave PAW DFT in our DFT code. rev-vdW-DF2 made the structures and vibrations, from starts that learned potentials proposed, and r²SCAN+rVV10, optB88-vdW and RPBE are single points on those structures. optB88-vdW is close kin to rev-vdW-DF2, so their agreement shows little, and RPBE has no dispersion, so it binds large fragments too weakly. A star marks what is adsorbed. Each fragment is alone in its cell on a clean face, where a film that grows is crowded and rough. Energies are electronic, with no zero-point energy unless they say so. The slab is Ni100, with its lowest 50 atoms held, in a cell of 1.32 nm² by 25 Å, with a dipole correction. Its k-mesh is 2×2 shifted for structures and 2×2 shifted for energies, which are extrapolated from a Gaussian smearing of 0.2 eV. Each energy had a search for lower electronic states. rev-vdW-DF2's also tested for a magnet, and the other methods have spin only where it found one. Wavenumbers are with the slab held still, so by the reduced mass the stretch of a bond to one of its atoms is too low, by up to about half where that atom is much the lighter. Reactants and products are each at their lowest found, and apart, from runs that aren't among those timed here. For a metal complex that any cycle doses, a whole silane, H2, O2, O3 and N2O, that is only among the forms in which it lands from the gas. Free molecules and solids were relaxed in rev-vdW-DF2 too, in cells and meshes of their own, and each method has one cutoff for them and the slab. Atoms count as bonded within 1.22 times the sum of their covalent radii plus 0.1 Å, and hollows of different stacking aren't told apart.", "search": "The learned potential PET-MAD began 18 scans and 40 guesses with the bonds half made, and refined the lowest, which it also tried at 24 other places. Another learned potential climbed from 32 copies of the lowest tops. DFT tried 3 of the lowest paths, and a lower one may exist. Moves between sites and conformers are taken to be faster than the step. One calculator jumped between all these structures, which is the likely cause of any warning on its trajectory's energy.", "known_errors": ["Against 15 barriers of small molecules on Ru, Rh, Ir and NiAl, derived from measurements (three are those of functionals that match molecular beams, one of them RPBE), the mean absolute error was 0.41 eV (46% of the mean size) in rev-vdW-DF2, 0.50 (55%) in r²SCAN+rVV10, 0.35 (39%) in optB88-vdW and 0.16 (18%) in RPBE. On average rev-vdW-DF2 put the 7 from the gas 0.56 eV (77%) too low, the 5 splittings on the surface 0.29 eV (31%) too low and the 3 recombinations 0.28 eV (22%) too high. In rev-vdW-DF2, 29 differences between them of over 0.2 eV (0.87 on average) were 58% off, and 86% had the right sign. So rev-vdW-DF2 missed our pass mark (0.2 eV and 25%, with differences under 50% off and 85% right in sign). RPBE met it. Trends between faces are barely tested. No measured case had a halogen, a precursor or a large ligand, or was on Mo or a silicide.", "In all 26 whole reactions that were checked against tabulated enthalpies (of metal halides, carbonyls and RuO₄), all four methods put the way from the gaseous precursor to the film too far uphill, by a mean 1.6 to 1.9 eV a molecule (47% to 57% of the mean size). Their spread doesn't show this error, and how it's shared among the steps is unknown.", "A random 162 steps were searched again on PET-MAD alone, about three times as hard and from another seed. In rev-vdW-DF2 its top was over 0.1 eV lower (about 14% of a typical barrier) in 24, and that much higher in 11. Only 10 of the lower ones were converged saddles that lead to the products, and those were at most 0.5 eV lower.", "As a test of the program alone, VASP made r²SCAN+rVV10 single points on the same structures for 1099 steps of smaller fragments without spin. Its barriers differed from our DFT code's by a mean 0.004 eV (0.6% of their mean size), and by at most 0.03."], "outcome": "The top is a saddle that was converged on DFT's forces, with a negative curvature along its mode. DFT relaxations from its two sides gave the structures before and after it. Those could stop at 0.05 eV/Å, so either may be a shelf and no true minimum.", "top_above_the_reactants_eV": {"rev-vdW-DF2": 0.79, "r²SCAN+rVV10": 1.04, "optB88-vdW": 0.86, "RPBE": 0.63, "range": "0.41 eV, 49% of their mean size (0.25 eV without RPBE)"}, "top_above_the_free_molecule_eV": {"rev-vdW-DF2": -1.49, "r²SCAN+rVV10": -1.94, "optB88-vdW": -1.66, "RPBE": 0.85, "range": "2.79 eV, 188% of their mean size (0.45 eV without RPBE)", "signs": "differ, but only by RPBE's"}, "reaction_energy_eV": {"rev-vdW-DF2": -0.42, "r²SCAN+rVV10": -0.34, "optB88-vdW": -0.31, "RPBE": 0.09, "range": "0.51 eV, 176% of their mean size (0.11 eV without RPBE)", "signs": "differ, but only by RPBE's"}, "rates": {"about": "By transition-state theory, at kT/h over the highest in free energy of the top and the two sides, with no tunnelling, diffusion or count of equivalent paths. Where two fragments meet, a constant is per site, and is to be multiplied by both coverages. The adsorbate's atoms vibrate harmonically on a rigid slab, with imaginary modes and those under 50 cm⁻¹ raised to that, which understates the entropy of what is loosely bound.", "°C": [200, 300, 400], "forward": {"rev-vdW-DF2_zero_point_change_to_the_top_eV": -0.19, "rev-vdW-DF2_prefactor_over_the_top_at_300_°C_per_s": "8.4e+13", "log10_rate_constant_per_s": {"rev-vdW-DF2": [7.4, 8.6, 9.5], "r²SCAN+rVV10": [4.7, 6.4, 7.7], "optB88-vdW": [6.6, 8.0, 9.0], "RPBE": [9.1, 10.0, 10.7], "range": [4.4, 3.6, 3.0], "range_without_RPBE": [2.7, 2.2, 1.8]}}, "backward": {"rev-vdW-DF2_zero_point_change_to_the_top_eV": -0.06, "rev-vdW-DF2_prefactor_over_the_top_at_300_°C_per_s": "6.0e+14", "log10_rate_constant_per_s": {"rev-vdW-DF2": [2.4, 4.6, 6.2], "r²SCAN+rVV10": [0.6, 3.2, 5.0], "optB88-vdW": [2.8, 5.0, 6.5], "RPBE": [9.4, 10.5, 11.2], "range": [8.8, 7.3, 6.2], "range_without_RPBE": [2.2, 1.8, 1.5]}}, "from_the_gas": {"about": "Of an ideal gas that is trapped at every collision, and then either leaves or takes this step, on 15 sites a nm².", "collisions_per_site_and_s_at_10_Pa": [5000.0, 4500.0, 4200.0], "log10_chance_per_collision": {"rev-vdW-DF2": [0.0, 0.0, 0.0], "r²SCAN+rVV10": [0.0, 0.0, 0.0], "optB88-vdW": [0.0, 0.0, 0.0], "RPBE": [-11.5, -10.1, -9.1], "range": [11.5, 10.1, 9.1], "range_without_RPBE": [0.0, 0.0, 0.0]}}}, "in_rev-vdW-DF2": {"apart": {"Ni(dmap)2*": "Ni to 2 Ni; O to 1 Ni (×2)", "Ni(CH3N(CH3)CH2C(CH3)O)(dmap)*": "Ni to 2 Ni; O to 1 Ni (×2); C to 1 Ni; N to 1 Ni", "H*": "H to 3 Ni"}, "along_the_path": {"before": {"eV_against_the_top_on_the_structures_mesh": -0.61, "parting_C6–H7_Å": 1.12, "bonded": "Ni to 2 Ni; O to 1 Ni (×2)"}, "top": {"eV_against_the_top_on_the_structures_mesh": 0.0, "parting_C6–H7_Å": 1.68, "bonded": "Ni to 2 Ni; H to 1 Ni; O to 1 Ni (×2)"}, "after": {"eV_against_the_top_on_the_structures_mesh": -0.5, "parting_C6–H7_Å": 2.91, "bonded": "Ni to 2 Ni; H to 3 Ni; O to 1 Ni"}}, "at_the_top": {"bonds_to_the_slab_Å": {"Ni1–Ni(s)": [2.4, 2.44], "H7–Ni(s)": [1.65], "O8–Ni(s)": [2.12], "O27–Ni(s)": [1.95]}, "own_bonds_Å": {"C2–C6": 1.51, "Ni1–O8": 1.88, "C6–O8": 1.33, "C6–C9": 1.53, "C9–N12": 1.47, "N12–C13": 1.46, "N12–C17": 1.47, "C21–C25": 1.52, "Ni1–O27": 1.86, "C25–O27": 1.44, "C25–C28": 1.52, "Ni1–N31": 2.1, "C28–N31": 1.48, "N31–C32": 1.47, "N31–C36": 1.48}, "bader_charge_e": -0.25, "bader_charges_e": {"Ni1": 0.67, "C2": 0.02, "C6": 0.63, "O8": -1.09, "C9": 0.31, "N12": -0.95, "C13": 0.33, "C17": 0.32, "C21": 0.01, "C25": 0.48, "O27": -1.0, "C28": 0.3, "N31": -0.93, "C32": 0.3, "C36": 0.28}, "work_function_eV": {"clean": 5.34, "with_it": 3.63}, "d_band_centre_of_the_bonded_atoms_when_clean_eV": -1.46, "moment_of_the_cell_μB": {"clean": 64.57, "with_it": 64.17}, "largest_move_of_a_slab_atom_Å": 0.17, "wavenumbers_cm-1": "881i 40 52 53 57 69 81 95 101 115 118 143 151 165 188 197 211 217 228 231 242 250 264 271 275 282 302 321 349 377 388 418 423 428 458 495 516 531 611 625 693 784 820 834 841 896 898 913 964 989 995 1003 1007 1027 1038 1065 1078 1081 1109 1111 1136 1154 1173 1196 1220 1235 1238 1250 1278 1282 1299 1326 1329 1341 1343 1351 1376 1383 1391 1403 1410 1417 1418 1420 1422 1426 1428 1431 1436 1441 1442 1446 1455 1463 2818 2827 2829 2842 2874 2878 2887 2894 2910 2910 2957 2969 2973 2975 2976 2977 3002 3003 3004 3016 3020 3024 3045", "structure_Å": "Ni1 0.00 0.00 2.05; C2 2.58 -2.97 3.27; H3 2.55 -4.06 3.37; H4 2.63 -2.52 4.28; H5 3.50 -2.68 2.73; C6 1.36 -2.45 2.56; H7 1.63 -3.41 1.21; O8 1.46 -1.18 2.18; C9 -0.02 -2.98 2.95; H10 -0.71 -2.72 2.12; H11 0.02 -4.09 3.01; N12 -0.56 -2.37 4.17; C13 -0.19 -3.12 5.37; H14 -0.60 -4.15 5.36; H15 0.90 -3.19 5.46; H16 -0.57 -2.61 6.26; C17 -2.01 -2.23 4.09; H18 -2.53 -3.20 3.99; H19 -2.39 -1.73 4.99; H20 -2.28 -1.61 3.22; C21 -3.05 2.35 3.41; H22 -3.08 3.17 4.14; H23 -3.64 2.65 2.53; H24 -3.52 1.46 3.86; C25 -1.62 2.05 3.01; H26 -1.18 2.94 2.52; O27 -1.60 0.95 2.08; C28 -0.76 1.62 4.19; H29 -0.63 2.45 4.91; H30 -1.25 0.78 4.71; N31 0.56 1.14 3.72; C32 1.24 0.37 4.78; H33 1.40 1.01 5.67; H34 2.21 0.03 4.40; H35 0.63 -0.50 5.04; C36 1.43 2.26 3.31; H37 2.37 1.86 2.91; H38 1.65 2.91 4.18; H39 0.95 2.85 2.52; Ni(s) -0.72 -1.01 -0.01; Ni(s) 0.56 1.17 -0.02; Ni(s) 0.54 -3.16 -0.01; Ni(s) 1.78 -0.96 0.10; Ni(s) -1.95 1.16 0.16"}}, "notes": ["Whatever has over nine atoms other than H is in a wider cell than the rest. Each energy is taken against its own cell's clean slab.", "In RPBE the reactant lies above the free molecule at this structure, so that method's rates here mean little."], "run_times": ["a search for a fragment's poses with the learned potential PET-MAD (139 atoms): 2,435 s on 16 vCPUs (AMD EPYC).", "a search for a step's saddles with the learned potential PET-MAD (139 atoms): 3,897 s on 16 vCPUs (Intel Xeon).", "rev-vdW-DF2 search for a saddle and its ends in our DFT code, with the learned potential PET-MAD choosing the steps (139 atoms): 18,246 s on 16 vCPUs (AMD EPYC).", "rev-vdW-DF2 relaxation of a slab in our DFT code (100 atoms): 535 s on 16 vCPUs (Intel Xeon).", "rev-vdW-DF2 single point on a slab in our DFT code, with a search for lower electronic states, 3 runs (100 to 139 atoms): 313 to 577 s each on 16 vCPUs (AMD EPYC, Intel Xeon).", "r²SCAN+rVV10 single point on a slab in our DFT code, with a search for lower electronic states, 2 runs (100 to 139 atoms): 707 to 732 s each on 16 vCPUs (AMD EPYC, Intel Xeon).", "optB88-vdW single point on a slab in our DFT code, with a search for lower electronic states, 2 runs (100 to 139 atoms): 526 to 681 s each on 16 vCPUs (AMD EPYC, Intel Xeon).", "RPBE single point on a slab in our DFT code, with a search for lower electronic states, 2 runs (100 to 139 atoms): 389 to 597 s each on 16 vCPUs (Intel Xeon).", "searches for saddles and their ends with a learned potential, and not DFT (139 atoms): 21 s on one shared H100.", "rev-vdW-DF2 force constants of an adsorbate by finite differences in our DFT code, 7 runs (139 atoms): 1,862 to 3,579 s each on 16 vCPUs (AMD EPYC, Intel Xeon)."]}